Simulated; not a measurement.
{"formula": "C20H16Cl2N4O8Pt", "space_group": "P-1", "property": "band gap", "method": {"name": "HSE06, without phonons or spin–orbit coupling, but for the values that name the coupling", "program": "dft", "known_error": ""}, "notes": ["If this gap lies between the filled and the empty d levels of Pt, excitations within that shell can absorb light far below it.", "The change that spin–orbit coupling makes to the gap is from HSE06 made self-consistent with it.", "Coordinates of k are in the reciprocal axes of the conventional cell."], "structure": {"cell": {"a": 7.684, "b": 8.562, "c": 9.003, "alpha": 73.1, "beta": 86.58, "gamma": 64.17}, "sites": [["N", "2i", 0.1041, 0.8888, 0.8245], ["N", "2i", 0.1983, 0.0952, 0.925], ["H", "2i", 0.0325, 0.6729, 0.8895], ["H", "2i", 0.1133, 0.5963, 0.6424], ["H", "2i", 0.2481, 0.772, 0.4395], ["H", "2i", 0.247, 0.1549, 0.121], ["H", "2i", 0.307, 0.0147, 0.498], ["H", "2i", 0.3766, 0.188, 0.5769], ["H", "2i", 0.4429, 0.3131, 0.9925], ["H", "2i", 0.4989, 0.3419, 0.7124], ["Pt", "1a", 0, 0, 0], ["C", "2i", 0.0857, 0.7504, 0.7979], ["C", "2i", 0.1358, 0.7059, 0.6602], ["C", "2i", 0.1912, 0.9769, 0.7202], ["C", "2i", 0.2119, 0.8036, 0.5485], ["C", "2i", 0.2435, 0.9384, 0.5804], ["C", "2i", 0.2437, 0.0943, 0.777], ["C", "2i", 0.2748, 0.1674, 0.0002], ["C", "2i", 0.3503, 0.1834, 0.6971], ["C", "2i", 0.3861, 0.2543, 0.928], ["C", "2i", 0.4191, 0.2676, 0.7726], ["O", "2i", 0.092, 0.5275, 0.1622], ["O", "2i", 0.2521, 0.5154, 0.3855], ["O", "2i", 0.3311, 0.247, 0.3153], ["O", "2i", 0.4223, 0.4717, 0.1617], ["Cl", "2i", 0.2744, 0.4417, 0.2558]], "relaxed_in": "r²SCAN+rVV10", "starting_structure": "a measured one from the Crystallography Open Database"}, "values": {"band_gap_eV": 3.44, "gap_type": "indirect", "valence_top_at": "zone-boundary point k = (0, 0.5, 0)", "conduction_bottom_at": "zone-boundary point k = (0.5, 0, −0.5)", "least_direct_gap_eV": 3.54, "least_direct_gap_at": "zone-boundary point k = (0.5, 0.5, 0)", "band_gap_with_spin_orbit_eV": 3.38, "least_direct_gap_with_spin_orbit_eV": 3.49}, "ground_state": {"method": "r²SCAN+rVV10", "program": "dft", "energy_above_hull_meV_per_atom": 545, "band_gap_eV": 2.69, "band_gap_with_spin_orbit_eV": 2.56, "magnetic_order": "none"}, "run_times": {"this_property": ["HSE06 single point with band energies (51 atoms, 3×3×3 k-mesh, bands at 7 k-points): 21 s on 32 vCPUs (AMD EPYC).", "HSE06 single point with band energies (51 atoms, 8 k-points, bands at 1 k-point): 25 s on 16 vCPUs (Intel Xeon).", "HSE06+SOC single point with band energies (51 atoms, 8 k-points, bands at 1 k-point): 51 s on 32 vCPUs (AMD EPYC).", "Together these used 45 vCPU-minutes."]}}